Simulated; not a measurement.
{"series": "The size of Pd on a site of Al in metals", "what_changes": "the host", "about": "These values are gathered from the members' own records, and the series may have further members that aren't given here. A pair of members is compared in the methods that have both. The methods disagree on it if two put it in opposite orders, each by more than any stated margin, and it's otherwise too close to tell if one is within that margin. Signs are counted likewise. A percentage is null where the mean size is within the margin. Agreement between methods doesn't show that they're right.", "quantities": [{"quantity": "the relaxation volume, in Å³", "methods_and_checks": ["Plane-wave PAW DFT, from supercells' stresses, with each method on its own lattice. On about 4×4×4 k-points the main method (PBEsol, or RPBE in Fe, Co and Ni) missed 63 measured volumes of solutes and vacancies in elemental metals by just over 25% of their mean size on average, with every clear sign right, which narrowly fails a mark that was set beforehand. It was worst in iron and for both vacancies that were checked, whose contractions came out about twice the measured ones. No compound was checked. The series' departures from straight lines depend on the k-mesh, and are unsure."], "members": [{"member": "B2 NiAl", "PBEsol": 2.0, "r²SCAN": 2.2, "RPBE": 2.7}, {"member": "B2 RuAl", "PBEsol": 2.4, "r²SCAN": 2.7, "RPBE": 2.9}, {"member": "L1₂ Al3Sc", "PBEsol": -1.6, "r²SCAN": -1.2, "RPBE": -1.1}, {"member": "θ-phase CuAl2", "PBEsol": -3.3, "r²SCAN": -2.6, "RPBE": -2.5}], "agreement": {"margin": 0.7, "all methods": {"on_each_member's_sign": {"agree": 4, "disagree": 0}, "on_each_pair's_order": {"agree": 5, "disagree": 0, "too_close_to_tell": 1}}, "r²SCAN against PBEsol": {"on_each_member's_sign": {"agree": 4, "disagree": 0}, "on_each_pair's_order": {"agree": 5, "disagree": 0, "too_close_to_tell": 1}, "mean_difference": 0.4, "mean_absolute_difference_as_percent_of_the_mean_size": 17.2, "mean_absolute_difference_in_changes_between_members_as_percent_of_their_mean_size": 7.7}, "RPBE against PBEsol": {"on_each_member's_sign": {"agree": 4, "disagree": 0}, "on_each_pair's_order": {"agree": 5, "disagree": 0, "too_close_to_tell": 1}, "mean_difference": 0.625, "mean_absolute_difference_as_percent_of_the_mean_size": 26.9, "mean_absolute_difference_in_changes_between_members_as_percent_of_their_mean_size": 5.3}}}]}